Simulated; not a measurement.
{"formula": "La6Co2Ag", "space_group": "Immm", "property": "relaxed structure and formation energy", "method": {"name": "r²SCAN", "program": "dft", "known_error": "On alloys and other crystals with few anions or none in our tests, it missed measured formation enthalpies by 0.05 eV per atom and volumes by 1.5% on average. Its competing phases and elements may have used any of our builds. Put on one zero, their energies agreed within 0.13 meV per atom in nine of ten, but about one magnetic run in fifty ended in another state."}, "notes": ["A learned potential took the relaxation's first steps, and DFT finished it. No distortion of lower symmetry was looked for, except any that an order of spins or orbitals brings, so the crystal may be unstable against one.", "The hull is built from a list of measured and predicted phases of these elements, in the same method. Most of those were relaxed by a learned potential and then loosely by DFT, which in a few left the potential's cell as it was.", "In our tests the cohesive energies of 22 transition metals missed by 0.4 eV per atom on average, and a compound carries its elements' errors in proportion.", "The states at the Fermi level are averaged over about 0.1 eV.", "A label such as La1 counts that element's sites, in the structure's order.", "The formation energy is relative to double hcp La, ferromagnetic fcc Co (lower in r²SCAN than its usual form) and fcc Ag.", "Our list of phases has no other structure of this formula, so none was compared.", "r²SCAN puts the magnetic metals Cr, Fe and Co too low in energy beside many of their compounds, so one that has been made can seem unstable, most of all where that element is among its competing phases. In our tests, the formation energies of CoSb, Co₂P, Zr₂Co, HfCo₂, FeGe, FeSi and Cr₃Si lay about 0.1 to 0.2 eV per atom above measured ones, but those of Pt's alloys with Cr or Fe (CrPt₃, FePt, FePt₃ and Fe₃Pt) lay about as far below."], "structure": {"cell": {"a": 9.393, "b": 10.408, "c": 10.474}, "sites": [["La", "8l", 0, 0.2913, 0.2057], ["La", "8m", 0.193, 0, 0.1682], ["La", "8n", 0.3099, 0.3283, 0], ["Co", "4g", 0, 0.1671, 0], ["Co", "4i", 0, 0, 0.3583], ["Ag", "2b", 0, 0.5, 0.5], ["Ag", "2d", 0.5, 0, 0.5]], "relaxed_in": "r²SCAN", "before_relaxation": {"source": "a calculated one from the Alexandria database", "space_group": "Immm", "cell": {"a": 9.455, "b": 10.297, "c": 10.533}, "sites": [["La", "8l", 0, 0.2937, 0.2118], ["La", "8m", 0.1925, 0, 0.1684], ["La", "8n", 0.3061, 0.3267, 0], ["Co", "4g", 0, 0.1619, 0], ["Co", "4i", 0, 0, 0.3608], ["Ag", "2b", 0, 0.5, 0.5], ["Ag", "2d", 0.5, 0, 0.5]]}}, "values": {"formation_energy_eV_per_atom": -0.076, "energy_above_hull_meV_per_atom": 27, "cohesive_energy_eV_per_atom": 4.07, "band_gap_eV": 0.0, "states_at_fermi_level_per_eV_per_atom": 0.79, "unenhanced_sommerfeld_coefficient_mJ_per_K2_per_mol_of_atoms": 1.86, "density_g_per_cm3": 6.87, "volume_Å3_per_atom": 28.45, "magnetic_order": "none", "dimensions_of_bonding": 3, "is_polar": false, "nearest_neighbours_Å": {"La–Co": 2.51, "La–Ag": 3.06}, "neighbours": {"La1": "2 Co at 2.51 and 3.43 Å, 2 Ag at 3.06 and 3.77 Å and 8 La at 3.55 to 3.84 Å", "La2": "3 Co (1 at 2.69 and 2 at 3.07 Å), 1 Ag at 3.38 Å and 10 La at 3.52 to 4.00 Å", "La3": "3 Co (2 at 2.93 and 1 at 3.36 Å, the nearest two 61° apart), 2 Ag at 3.42 and 3.86 Å and 10 La at 3.57 to 4.00 Å", "Co1": "8 La (2 at 2.51, 4 at 3.07 and 2 at 3.36 Å, the nearest two 118° apart)", "Co2": "8 La (2 at 2.69, 4 at 2.93 and 2 at 3.43 Å) and 1 Co at 2.97 Å", "Ag1": "12 La (4 at 3.38, 4 at 3.77 and 4 at 3.86 Å) [icosahedron]", "Ag2": "8 La (4 at 3.06 and 4 at 3.42 Å)"}, "shortest_distances_of_other_pairs_Å": {"Co–Ag": 3.46}, "lowest_mixture_of_other_formulas": [{"formula": "La3CoAg", "space_group": "Pnma", "share_of_atoms": 0.556, "formation_energy_eV_per_atom": -0.143, "structure_is_by_analogy": true}, {"formula": "La4Co", "space_group": "I4_1/amd", "share_of_atoms": 0.37, "formation_energy_eV_per_atom": -0.05, "structure_is_from": "Alexandria"}, {"formula": "LaCo", "space_group": "P6_3/mmc", "share_of_atoms": 0.074, "formation_energy_eV_per_atom": -0.07, "structure_is_from": "our own calculations"}], "energy_above_that_mixture_meV_per_atom": 27}, "notes_on_the_results": {"notes": ["The relaxed crystal is itself among the listed phases, one from Alexandria.", "No lower state came from starting with parallel or opposed spins. The first, coarse run had moments, which died in the relaxation."]}, "run_times": {"relaxation_and_ground_state": ["The learned potential PET-OMat, first guess at the structure, which DFT may not use (18 atoms): 9 s on 4 vCPUs (Intel Xeon).", "r²SCAN single point, 2 runs (18 atoms): 36 s (96 k-points, light settings) and 5.5 min (3×3×3 k-mesh, spin-polarised) on 4 vCPUs (AMD EPYC).", "r²SCAN single point, 9 runs (light settings): from 16 s (18 atoms, 128 k-points) to 2.0 min (36 atoms, 64 k-points, spin-polarised) on 16 vCPUs (AMD EPYC), summing to 8.7 min.", "r²SCAN single point (18 atoms, 192 k-points): 3 s on one H100 GPU.", "r²SCAN relaxation (18 atoms, 72 k-points, spin-polarised, 7 steps): 2.4 min on 16 vCPUs (Intel Xeon).", "r²SCAN relaxation (18 atoms, 72 k-points, spin-polarised, 7 steps): 6.6 min on 4 vCPUs (Intel Xeon Platinum 8375C).", "r²SCAN single point with band energies (18 atoms, 96 k-points, bands at 107 k-points): 1.8 min on 4 vCPUs (AMD EPYC 9R45).", "Together these used 3.9 vCPU-hours and 3 s of an H100."]}}